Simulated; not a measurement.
{"formula": "MgIr", "space_group": "Pm-3m", "property": "plasma frequency and Fermi velocity", "method": {"name": "r²SCAN", "program": "The DFT code and BoltzTraP2 26.3.1", "known_error": "In our tests on 28 metals, its plasma frequencies missed the measured ones by 13% in the median and were mostly too high, most of all in the magnets Fe and FeSn, at 1.7 and 2.6 times the measured."}, "notes": ["BoltzTraP2 interpolated the bands from 231 irreducible k-points. The sums over the Fermi surface are at 300 K, without spin–orbit coupling. The plasma frequency is Drude's, unscreened. All electrons are taken to have one mean free path λ, which isn't calculated. Correlations that make electrons heavier are left out."], "caution": "The crystal's structure or ground state is in some doubt; see the notes after the results.", "structure": {"cell": {"a": 3.09}, "sites": [["Mg", "1a", 0, 0, 0], ["Ir", "1b", 0.5, 0.5, 0.5]], "relaxed_in": "r²SCAN", "starting_structure": "a calculated one from the Open Quantum Materials Database"}, "values": {"plasma_frequency_eV": 8.56, "rms_fermi_velocity_1e5_m_per_s": 7.39, "resistivity_times_mean_free_path_1e-16_ohm_m2": 6.13}, "ground_state": {"method": "r²SCAN", "program": "dft", "energy_above_hull_meV_per_atom": 107, "magnetic_order": "none"}, "notes_on_the_results": {"notes": ["On their own k-mesh, these sums have 0.76 states per eV and atom at the Fermi level.", "The remaining notes are on the crystal's structure and ground state.", "The crystal lies 107 meV per atom above another structure of this formula, one from the Materials Project in space group Cmce."]}, "run_times": {"this_property": ["r²SCAN single point with band energies, 3 runs (2 atoms, 1,458 k-points): from 6 s (bands at 110 k-points) to 10 s (bands at 320 k-points) on 4 vCPUs (Intel Xeon), summing to 23 s.", "BoltzTraP2, band interpolation and Boltzmann transport, 2 runs (2 atoms, 3 bands): 6 s (110 irreducible k-points) and 7 s (231 irreducible k-points) on 4 vCPUs (AMD EPYC).", "Together these used 2.4 vCPU-minutes."]}}